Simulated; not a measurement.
{"formula": "Ba4SrBr10", "space_group": "I4/m", "property": "effective masses", "method": {"name": "r²SCAN+rVV10 without spin–orbit coupling or phonons, as the bare bands' conductivity masses, averaged over each edge's carriers at 300 K", "program": "The DFT code and BoltzTraP2 26.3.1", "known_error": "In our tests against HSE06 with spin–orbit coupling, r²SCAN's mean masses were 8% off for the electrons of 12 semiconductors and 13% off for the holes of nine, which were mostly too light."}, "notes": ["A carrier's mass is the harmonic mean over directions.", "The distance to the next band is the least at one k-point, among the states within 0.1 eV of the edge.", "Coordinates of k are in the reciprocal axes of the conventional cell.", "The remaining notes are on the crystal's structure and ground state.", "The gap of a halide in r²SCAN+rVV10 is typically 25 to 35% too narrow, by our tests."], "caution": "Some of these results are doubtful; see the notes after them.", "values": {"electron_mass_mₑ": 0.93, "electron_masses_by_direction_mₑ": {"in the ab plane": 1.0, "along c": 0.77}, "electron_density_of_states_mass_mₑ": 1.1, "effective_density_of_conduction_states_at_300_K_per_cm3": 2.8e+19, "conduction_bottom_at": "zone-boundary point k = (1, 0, 0)", "distance_to_the_next_conduction_band_eV": 0.23, "hole_mass_mₑ": 1.0, "hole_masses_by_direction_mₑ": {"in the ab plane": 1.0, "along c": 1.0}, "hole_density_of_states_mass_mₑ": 3.4, "effective_density_of_valence_states_at_300_K_per_cm3": 1.6e+20, "valence_top_at": "zone-boundary point k = (0.5, 0.5, 0)", "distance_to_the_next_valence_band_eV": 0.01}, "structure": {"cell": {"a": 12.019, "c": 7.606}, "sites": [["Ba", "8h", 0.2015, 0.3997, 0], ["Sr", "2a", 0, 0, 0], ["Br", "4d", 0, 0.5, 0.25], ["Br", "16i", 0.0982, 0.1957, 0.2443]], "relaxed_in": "r²SCAN+rVV10", "starting_structure": "a calculated one from the Alexandria database"}, "ground_state": {"method": "r²SCAN+rVV10", "program": "dft", "energy_above_hull_meV_per_atom": 28, "magnetic_order": "none"}, "notes_on_the_results": {"notes": ["The valence band comes within 0.02 eV of its top at the zone-boundary point k = (1, 0, 0) too.", "HSE06 puts the conduction bottom at Γ, so the electrons' masses may differ from these."]}, "run_times": {"this_property": ["r²SCAN+rVV10 single point with band energies, 6 runs (15 atoms, 3×3×3 k-mesh): from 7 s (bands at 18 k-points) to 45 s (bands at 320 k-points) on 16 vCPUs, summing to 2.3 min.", "BoltzTraP2, band interpolation and Boltzmann transport (15 atoms, 14 bands, 641 irreducible k-points): 11 s on 4 vCPUs (AMD EPYC).", "Together these used 37 vCPU-minutes."]}}